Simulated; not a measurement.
{"formula": "MnGa2F6", "space_group": "C2/c", "property": "surface energy and band edges", "of": {"face": "(0 1 0)", "termination": "2 F, with 2 F at 1.25 Å beneath it as cut"}, "method": {"name": "r²SCAN+U (U = 1.7 eV on Mn) on a slab, with HSE06 for the band edges that are marked so", "program": "dft", "known_error": "Magnets with a gap are untested, and on ten faces of other crystals ionisation energies were on average 0.8 eV too low in r²SCAN and 0.4 eV off in HSE06, and up to 1.7 and 1.1 too low. No slab in those tests had a U."}, "notes": ["The slab was started in the crystal's magnetic order, and no other was tried at the face.", "The band edges are the crystal's own, and leave out the face's states in the gap.", "The moments are sizes, for each element's outermost atoms, however deep those lie. Each is within a sphere whose radius is about 0.4 of its atom's shortest bond, so a change in that bond at the face changes the value by that alone.", "The cut isn't flat, but goes round some atoms.", "The cut breaks 5.9 Mn–F (2.11 Å) bonds per nm², for the two new faces together.", "With a U, the d or f electrons at a face may have several states, and no other was sought.", "The slab is bare and stoichiometric. A learned potential (PET-OMat) chose its cut and starting positions, from which r²SCAN+U relaxed it, with its middle held. A reconstruction may have been missed.", "The remaining notes are on the crystal's structure and ground state.", "In our tests on five chlorides and bromides, the gap in r²SCAN with a U was up to 1.5 eV too narrow. We have tested no fluoride, whose gap may be several eV too narrow.", "r²SCAN+U can choose the wrong magnetic order, or give one to a crystal that really has none."], "structure": {"cell": {"a": 10.929, "b": 7.982, "c": 6.862, "beta": 116.13}, "sites": [["Mn", "4e", 0, 0.2355, 0.25], ["Ga", "8f", 0.2125, 0.1708, 0.8358], ["F", "8f", 0.0713, 0.2527, 0.5903], ["F", "8f", 0.1428, 0.0415, 0.3032], ["F", "8f", 0.1608, 0.3851, 0.2614]], "relaxed_in": "r²SCAN+U (U = 1.7 eV on Mn)", "starting_structure": "a calculated one from the Alexandria database", "slab": {"atoms": 108, "thickness_A": 23.9, "surface_cell": {"a": 6.86, "b": 10.02, "gamma": 101.8}}}, "values": {"surface_energy_J_per_m2": 0.46, "ionisation_energy_eV": 8.48, "electron_affinity_eV": 4.18, "ionisation_energy_hse06_eV": 9.27, "electron_affinity_hse06_eV": 3.89, "gap_at_face_eV": 4.13, "filled_surface_states_above_valence_top_eV": 0.18, "tensile_surface_stress_averaged_over_directions_N_per_m": 0.4, "outer_atoms_move_out_from_slab_middle_A": {"F": 0.07}, "moment_within_spheres_of_topmost_atoms_μB": {"Mn": 4.14}, "their_moment_within_spheres_in_the_crystal_μB": {"Mn": 4.26}}, "ground_state": {"method": "r²SCAN+U", "program": "dft", "energy_above_hull_meV_per_atom": 30, "magnetic_order": "antiferromagnetic"}, "notes_on_the_results": {"notes": ["Another cut of this face gives 0.4 J/m²."]}, "run_times": {"this_property": ["The learned potential PET-OMat, first guess at the structure, which DFT may not use (36 atoms): 10 s on 4 vCPUs (AMD EPYC).", "The learned potential PET-OMat, screening and relaxations of candidate slabs, 5 runs: from 8 s (at most 96 atoms) to 11 min (at most 200 atoms, 10 faces) on 16 vCPUs, summing to 20 min.", "r²SCAN+U relaxation in a fixed cell (72 atoms, 6 k-points, spin-polarised, cell with vacuum, 9 steps): 2.7 min on 16 vCPUs (Intel Xeon).", "r²SCAN+U single point, 3 runs (spin-polarised): from 19 s (36 atoms, 24 k-points) to 45 s (72 atoms, 6 k-points, cell with vacuum) on 16 vCPUs (AMD EPYC), summing to 86 s.", "r²SCAN+U single point (36 atoms, 20 k-points, spin-polarised): 40 s on 4 vCPUs (Intel Xeon 6975P-C).", "r²SCAN+U relaxation in a fixed cell, 7 runs (spin-polarised, cell with vacuum): from 1.7 min (108 atoms, 4 k-points, 6 steps) to 13 min (144 atoms, 4 k-points, 12 steps) on 16 vCPUs, summing to 39 min.", "r²SCAN+U relaxation in a fixed cell, 2 runs (spin-polarised, cell with vacuum): 6 s (72 atoms, 6 k-points, 6 steps) and 9 s (108 atoms, 4 k-points, 9 steps) on one H100 GPU.", "r²SCAN+U single point, 13 runs (spin-polarised, cell with vacuum): from 17 s (72 atoms, 4 k-points) to 4.0 min (108 atoms, 6 k-points) on 16 vCPUs, summing to 20 min.", "r²SCAN+U single point (72 atoms, 6 k-points, spin-polarised, cell with vacuum): 92 s on 4 vCPUs (AMD EPYC 9R45).", "r²SCAN+U single point with band energies, 7 runs (spin-polarised): from 9 s (36 atoms, 12 k-points, bands at 1 k-point) to 9.5 min (144 atoms, 4 k-points, bands at 14 k-points, cell with vacuum) on 16 vCPUs (Intel Xeon), summing to 35 min.", "HSE06 single point with band energies (36 atoms, 12 k-points, bands at 2 k-points, spin-polarised): 1.7 min on 16 vCPUs (Intel Xeon).", "HSE06 single point, 4 runs (spin-polarised, cell with vacuum): from 3.4 min (72 atoms, 2 k-points) to 13 min (108 atoms, 4 k-points) on 16 vCPUs (Intel Xeon), summing to 27 min.", "Together these used 39 vCPU-hours and 15 s of an H100.", "These runs were for 5 cuts of its faces together."]}}